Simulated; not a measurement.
{"formula": "TmAcNpO6", "space_group": "P-31c", "property": "effective masses", "method": {"name": "r²SCAN without spin–orbit coupling or phonons, as the bare bands' conductivity masses, averaged over each edge's carriers at 300 K", "program": "Our DFT code and BoltzTraP2 26.3.1"}, "notes": ["A carrier's mass is the harmonic mean over directions.", "The distance to the next band is the least at one k-point, among the states within 0.1 eV of the edge.", "A density-of-states mass is that of one band with both spins which would hold as many carriers.", "Real 4f levels, which are left out, can lie within the gap, and then take the place of a band edge.", "The moments are held in their order, which a real crystal may have lost at 300 K. Another order, even of nearly the same energy, can halve or double a heavy mass.", "Values are capped at 50 mₑ. A heavier mass is only rough, and the interpolation's noise can make it far too light.", "In reality an actinide's 5f bands are much changed by spin–orbit coupling and by correlation, which are left out, so the figures for any edge that is made of them are only a rough guide.", "The remaining notes are on the crystal's structure and ground state.", "Tm is calculated as trivalent, with its 4f electrons held in the core, so their moment and levels are left out. Its PAW file is pslibrary's, regenerated with an added f projector that was set by agreement with VASP.", "Tm's empty 4f level may really lie below the conduction band, and narrow the gap.", "A partly filled 5f shell has several states in r²SCAN, and a calculation can end in one that is up to 0.1 eV per atom above the lowest, with another gap and another ranking of the magnetic orders.", "The ground state's moments on neptunium are the spins alone, without the orbital moments that spin–orbit coupling brings. The real moments on neptunium, and their order, may be quite different, or they may vanish.", "r²SCAN puts the filled 5f levels of neptunium too high and the empty ones too low, so the real gap may be much wider than r²SCAN's, as it was by 1.5 to 2 eV in our tests of three dioxides.", "With spin–orbit coupling a gap in r²SCAN is usually too narrow, so it needn't be nearer the real one than the gap without.", "The ground state's values with spin–orbit coupling are our DFT code's without it, plus the changes that VASP finds in r²SCAN, since our DFT code can't add it with our PAW files that hold 4f electrons in the core.", "r²SCAN can choose the wrong magnetic order, or give one to a crystal that really has none."], "caution": "Some of these results are doubtful; see the notes after them.", "structure": {"cell": {"a": 5.734, "c": 10.34}, "sites": [["Tm", "2c", "1/3", "2/3", 0.25], ["Ac", "2b", 0, 0, 0], ["Np", "2d", "2/3", "1/3", 0.25], ["O", "12i", 0.0195, 0.3732, 0.6426]], "relaxed_in": "r²SCAN", "starting_structure": "a calculated one from the Alexandria database"}, "values": {"electron_mass_mₑ": 32, "electron_masses_by_direction_mₑ": {"in the ab plane": 28, "along c": 44}, "electron_density_of_states_mass_mₑ": 20, "effective_density_of_conduction_states_at_300_K_per_cm3": 2.2e+21, "conduction_bottom_at": "M", "distance_to_the_next_conduction_band_of_its_spin_eV": 0.0, "distance_to_the_conduction_bottom_of_the_other_spin_eV": 0.08, "hole_mass_mₑ": "over 50", "hole_masses_by_direction_mₑ": {"in the ab plane": "over 50", "along c": "over 50"}, "hole_density_of_states_mass_mₑ": 21, "effective_density_of_valence_states_at_300_K_per_cm3": 2.3e+21, "valence_top_at": "Γ", "distance_to_the_next_valence_band_of_its_spin_eV": 0.0, "distance_to_the_valence_top_of_the_other_spin_eV": 0.7}, "ground_state": {"method": "r²SCAN", "program": "our DFT code", "energy_above_hull_meV_per_atom": 0, "magnetic_order_without_4f_moments": "ferromagnetic", "kind_of_order_is_decided_in_this_method": false}, "notes_on_the_results": {"notes": ["Holes, whose edge lies at Γ: 260 mₑ in the ab plane and 60 along c, with a harmonic mean of 120. Their density-of-states mass, that of one band with both spins which would hold as many carriers as all their valleys do, is 20.5 mₑ. At the edge's own wavevector, the next band of its spin lies 0.07 eV lower. Among the states within 0.1 eV of the edge, that vertical distance falls to zero. The other spin's edge lies about 0.70 eV lower.", "The gap of these bands, 2.18 eV, is well under HSE06's, 3.93, so their edges may be other states than the real ones, or have other shapes.", "The remaining notes are on the crystal's structure and ground state.", "The magnetic order is undecided, since the lowest states are too close to rank with confidence.", "The ground state's band edges weren't searched for again with spin–orbit coupling, so its gap with that may be too wide."], "on_the_method": {"known_error": "We have no test on magnets or on bands as narrow as its electrons' and holes', whose masses depend strongly on the functional, and whose real carriers often hop as small polarons."}}, "run_times": {"this_property": ["Our DFT code, r²SCAN single point with band energies, 4 runs (18 atoms, 196 k-points, spin-polarised): from 38 s (bands at 28 k-points) to 97 s (bands at 320 k-points) on 16 vCPUs, summing to 3.8 min.", "BoltzTraP2, band interpolation and Boltzmann transport (18 atoms, 18 bands, 77 irreducible k-points): 6 s on 4 vCPUs (Intel Xeon).", "Together these used 60 vCPU-minutes."]}}